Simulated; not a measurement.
{"formula": "GdI2", "space_group": "P6_3/mmc", "property": "refractive index and optical absorption", "method": {"name": "r²SCAN+rVV10 by independent particles, moved to HSE06's gap, without excitons, local fields, phonons or spin–orbit coupling", "program": "dft", "known_error": "We have no test on magnets, and in our tests on 54 other crystals with direct gaps over 1.2 eV, it missed the refractive index measured below the gap by 3% on average."}, "notes": ["Spin–orbit coupling, which is left out, narrows the band gap by an estimated 0.14 eV, and may move the onsets by as much.", "The onsets share the error of HSE06's gap. In our tests on 150 semiconductors to which it gave 1 to 4 eV, HSE06 missed the measured gap by 0.3 eV on average, and was up to about 1 eV too narrow in ionic ones.", "The remaining notes are on the crystal's structure and ground state.", "With spin–orbit coupling a gap in r²SCAN+rVV10 is usually too narrow, so it needn't be nearer the real one than the gap without.", "r²SCAN+rVV10 can choose the wrong magnetic order, or give one to a crystal that really has none."], "caution": "Some of these results are doubtful; see the notes after them.", "structure": {"cell": {"a": 4.085, "c": 15.13}, "sites": [["Gd", "2b", 0, 0, 0.25], ["I", "4f", "1/3", "2/3", 0.1145]], "relaxed_in": "r²SCAN+rVV10", "starting_structure": "a calculated one, made by putting other elements into a structure from the Materials Project or the Crystallography Open Database and relaxing it with the learned potential PET-OMat"}, "values": {"refractive_index_at_long_wavelengths": 2.46, "electronic_permittivity": 6.04, "refractive_index_at_589_nm": 2.9, "refractive_index_at_589_nm_by_polarisation": {"across c": 3.14, "along c": 2.36}, "birefringence_at_long_wavelengths": 0.315, "birefringence_at_589_nm": 0.779, "abbe_number": null, "onset_of_direct_absorption_at_1_per_μm_eV": 2.28, "onset_above_band_gap_eV": 1.25, "onset_of_direct_absorption_at_10_per_μm_eV": 2.32, "direct_absorption_at_589_nm_per_μm": 0.82, "efficiency_of_an_ideal_solar_cell_0.5_μm_thick_by_direct_absorption_percent": 8.8}, "ground_state": {"method": "r²SCAN+rVV10", "program": "dft", "energy_above_hull_meV_per_atom": 0, "magnetic_order": "antiferromagnetic", "kind_of_order_is_decided_in_this_method": false}, "notes_on_the_results": {"notes": ["Every transition is moved up by 0.91 eV, which makes the least direct gap 1.68 eV, as in HSE06. The band gap in HSE06 is 1.03 eV, and without phonons nothing is absorbed between the two.", "The transition across r²SCAN+rVV10's least direct gap, at A, is forbidden or nearly so: its Kane energy 2|p|²/m is under 0.01 eV. The first transition at that point whose mean Kane energy is 1 eV or more lies 0.66 eV higher.", "Direct absorption that is under 1 per μm, but can still matter in a thick piece, begins at the least direct gap of 1.68 eV.", "Some polarisation reaches 1 per μm at 1.96 eV, but from 2.07 to 2.27 eV none does, and only at 2.30 eV do they all. By axis, it is first reached at 2.27 eV across c and 1.96 eV along c. In between, the strongest absorption falls back to 0.81 per μm, at 2.22 eV.", "Up to 9 eV, the mean ε₂, smoothed by 0.1 eV, has peaks of 7.5 at 3.1 eV, 3.6 at 5.4 eV, 9.3 at 7.1 eV and 8.6 at 7.8 eV.", "Light of 589 nm lies above the direct gap, so the index there is the real part of a complex one, which we haven't tested and which can change fast with the wavelength. The mean index rises by 0.0606 from 656 to 486 nm, for an Abbe number of 31.5, which doesn't count, since the crystal absorbs at or near those wavelengths.", "Sunlight (AM1.5G) offers 46.4 mA/cm² above the band gap of 1.03 eV, of which a film 500 nm thick on a mirror, with no reflection at its front, absorbs 13.4 by direct transitions. With only the radiative loss of a perfect absorber with that gap, a film's efficiency would be 8.8%. With so indirect a gap a real film also absorbs with a phonon's help, as silicon does, and could be far more efficient. That is as uncertain as the absorption near the edge.", "The shift exceeds the gap that it corrects, so the strength of the absorption near the edge is uncertain. Where that absorption is strong, the index is uncertain too, even at long wavelengths. In a magnet one shift for all transitions is crude, and those within an ion's own shell, which colour many such crystals, are missing. Local fields would lower the index and the absorption most for light polarised perpendicular to its layers. In our tests on four layered semiconductors, that index less the one within the layers was 0.2 to 0.6 too high, so a large birefringence may be half the real one, and a small one many times too small or of the wrong sign. If p, d or f levels of I form a band edge, spin–orbit coupling mixes them, which can brighten a weak or forbidden transition, though not one that parity forbids, and can shrink the spread between polarisations. r²SCAN+rVV10 misplaces the f levels of Gd, so the transitions from or to them are unreliable.", "A weaker band lies below the main absorption, and the onset at 1 per μm may be either's.", "The remaining notes are on the crystal's structure and ground state.", "The magnetic order is undecided, since the lowest states are too close to rank with confidence.", "The gap depends on the order: in r²SCAN+rVV10 and on the same k-points, another state, with a net moment of 8.0 μB per formula unit, has a gap that is 0.29 eV narrower.", "At its size, the gap in r²SCAN+rVV10 is typically 20 to 40% too narrow, by our tests, and can be under half the real one."]}, "run_times": {"this_property": ["HSE06 single point with band energies (6 atoms, 50 k-points, bands at 5 k-points, spin-polarised): 2.3 min on 16 vCPUs (Intel Xeon).", "PBEsol+U single point (6 atoms, 16 k-points, spin-polarised): 4 s on 4 vCPUs (Intel Xeon 6975P-C).", "HSE06 single point (6 atoms, 50 k-points, spin-polarised): 50 s on 16 vCPUs (AMD EPYC).", "r²SCAN+rVV10 single point with independent-particle optics (6 atoms, 243 k-points, 114 bands, k·p interpolation between the k-points, spin-polarised): 3.1 min on 4 vCPUs (Intel Xeon).", "r²SCAN+rVV10 single point with independent-particle optics (6 atoms, 243 k-points, 1 k-point for the optics, 35 empty bands, spin-polarised): 4.6 min on 4 vCPUs (Intel Xeon).", "Together these used 81 vCPU-minutes."]}}